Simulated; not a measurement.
{"formula": "AgAlO2", "space_group": "P6_3/mmc", "property": "band gap under pressure", "method": {"name": "r²SCAN, from cells of slightly less and more volume with the shape and atoms relaxed, at 0 K", "program": "dft", "known_error": "In our tests of r²SCAN on nine mostly stiff crystals without moments, the gap's dE/d ln V was on average 1.0 eV from the measured one and its dE/dP 7 meV per GPa, though a soft crystal's error per GPa can be many times that."}, "notes": ["The remaining notes are on the crystal's structure and ground state.", "r²SCAN puts Cu's and Ag's filled d levels too high, so such a compound's gap is typically 0.8 to 1.5 eV too narrow, and can close."], "values": {"gap_slope_with_pressure_meV_per_GPa": 16.6, "gap_slope_with_log_volume_eV": -2.86, "least_direct_gap_slope_with_log_volume_eV": -4.63, "hydrostatic_bulk_modulus_GPa": 172}, "structure": {"cell": {"a": 2.88, "c": 12.26}, "sites": [["Ag", "2c", "1/3", "2/3", 0.25], ["Al", "2a", 0, 0, 0], ["O", "4f", "1/3", "2/3", 0.0779]], "relaxed_in": "r²SCAN", "starting_structure": "a measured one from the Crystallography Open Database"}, "ground_state": {"method": "r²SCAN", "program": "dft", "energy_above_hull_meV_per_atom": 0, "band_gap_eV": 1.9, "magnetic_order": "none"}, "notes_on_the_results": {"notes": ["With 2% less and more volume (steps of 0.02 in ln V), and the shape and atoms relaxed, the pressure changes by +3.59 and −3.28 GPa, which is a bulk modulus of 172 GPa. Each 1% of volume changes a by 0.38% and c by 0.24%.", "The r²SCAN gap changes by +57 meV when squeezed and by −57 meV when stretched, so dE/d ln V is −2.86 eV and dE/dP is 16.6 meV per GPa.", "The least direct gap changes by +93 meV when squeezed and by −92 meV when stretched, so its dE/d ln V is −4.63 eV and its dE/dP is 26.9 meV per GPa."]}, "run_times": {"this_property": ["r²SCAN relaxation in a fixed cell, 5 runs (8 atoms, 507 k-points): from 6 s (2 steps) to 22 s (3 steps) on 4 vCPUs (AMD EPYC), summing to 68 s.", "r²SCAN single point with band energies, 3 runs (8 atoms, 128 k-points, bands at 48 k-points): 6 to 7 s each on 4 vCPUs (AMD EPYC), summing to 19 s.", "Together these used 5.8 vCPU-minutes."]}}